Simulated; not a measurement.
{"formula": "In2Se3", "space_group": "P6_1", "property": "surface energy and band edges", "of": {"face": "(0 0 0 1)", "terminations": ["In, with Se at 0.14 Å beneath it as cut", "Se, with InSe at 0.32 Å beneath it as cut"]}, "method": {"name": "r²SCAN+rVV10 on a slab", "program": "dft"}, "notes": ["The cut breaks 6.7 In–Se (2.64 to 2.90 Å) bonds per nm², for the two new faces together.", "The slab's two sides differ, so its energy and stress are their means, and any pair of numbers is in the order of the terminations.", "The slab is bare and stoichiometric. A learned potential (PET-OMat) chose its cut.", "The remaining notes are on the crystal's structure and ground state.", "The gap in r²SCAN+rVV10 is typically 20 to 30% too narrow, by our tests."], "caution": "Some of these results are doubtful; see the notes after them.", "structure": {"cell": {"a": 7.192, "c": 19.346}, "sites": [["In", "6a", 0.0096, 0.3109, 0], ["In", "6a", 0.0167, 0.6717, 0.1389], ["Se", "6a", 0.0305, 0.6643, 0.3514], ["Se", "6a", 0.0418, 0.6946, 0.0029], ["Se", "6a", 0.0748, 0.346, 0.1462]], "relaxed_in": "r²SCAN+rVV10", "starting_structure": "a measured one from the Crystallography Open Database", "slab": {"atoms": 60, "thickness_A": 38.7, "surface_cell": {"a": 7.19, "b": 7.19, "gamma": 120.0}}}, "values": {"mean_surface_energy_J_per_m2": null, "ionisation_energy_eV": null, "electron_affinity_eV": null}, "ground_state": {"method": "r²SCAN+rVV10", "program": "dft", "energy_above_hull_meV_per_atom": 0, "magnetic_order": "none"}, "notes_on_the_results": {"notes": ["As cut, the slab has an electric field inside, from a polar cut or from charge that passes between its sides, and it wasn't relaxed. Another termination of this face needn't have one. Such a field tilts a slab's levels, and makes its energy depend on its thickness. So its figures are unreliable, and none is given as a value."], "on_the_method": {"known_error": "None applies, since it gives no value."}}, "run_times": {"this_property": ["The learned potential PET-OMat, first guess at the structure, which DFT may not use (30 atoms): 12 s on 4 vCPUs (Intel Xeon).", "The learned potential PET-OMat, screening and relaxations of candidate slabs, 5 runs: from 2.0 min (at most 128 atoms, 1 face) to 5.6 min (at most 182 atoms, 1 face) on 16 vCPUs, summing to 19 min.", "r²SCAN+rVV10 single point, 24 runs: from 23 s (30 atoms, 28 k-points) to 6.8 min (180 atoms, 4 k-points, cell with vacuum) on 16 vCPUs (AMD EPYC), summing to 51 min.", "r²SCAN+rVV10 single point, 3 runs (30 atoms): from 31 s (18 k-points) to 48 s (24 k-points) on 4 vCPUs (AMD EPYC), summing to 2.0 min.", "r²SCAN+rVV10 single point (180 atoms, 12 k-points, cell with vacuum): 30 min on 32 vCPUs (Intel Xeon).", "r²SCAN+rVV10 relaxation in a fixed cell, 8 runs (cell with vacuum): from 63 s (60 atoms, 3 k-points, 7 steps) to 6.4 min (180 atoms, 2 k-points, 9 steps) on 16 vCPUs (AMD EPYC), summing to 24 min.", "r²SCAN+rVV10 single point with band energies, 4 runs: from 13 s (30 atoms, 32 k-points, bands at 1 k-point) to 9.5 min (150 atoms, 4 k-points, bands at 9 k-points, cell with vacuum) on 16 vCPUs (AMD EPYC), summing to 18 min.", "r²SCAN+rVV10 single point with band energies (180 atoms, 4 k-points, bands at 10 k-points, cell with vacuum): 8.8 min on 32 vCPUs (AMD EPYC).", "r²SCAN+rVV10 single point with band energies (30 atoms, 18 k-points, bands at 1 k-point): 32 s on 4 vCPUs (AMD EPYC).", "HSE06 single point (30 atoms, 18 k-points): 49 s on 32 vCPUs (AMD EPYC).", "HSE06 single point, 3 runs (cell with vacuum): from 14 min (60 atoms, 2 k-points) to 73 min (60 atoms, 3 k-points) on 32 vCPUs, summing to 1.8 h.", "HSE06 single point, out of memory (120 atoms, 2 k-points, cell with vacuum): 11 s on 16 vCPUs (AMD EPYC).", "Together these used 108 vCPU-hours.", "These runs were for 6 cuts of its faces together."]}}